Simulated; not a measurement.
{"formula": "NbMoZn4", "space_group": "F-43m", "property": "plasma frequency and Fermi velocity", "method": {"name": "r²SCAN", "program": "The DFT code and BoltzTraP2 26.3.1", "known_error": "In our tests on 28 metals, its plasma frequencies missed the measured ones by 13% in the median and were mostly too high, most of all in the magnets Fe and FeSn, at 1.7 and 2.6 times the measured."}, "notes": ["BoltzTraP2 interpolated the bands from 220 irreducible k-points. The sums over the Fermi surface are at 300 K, without spin–orbit coupling. The plasma frequency is Drude's, unscreened. All electrons are taken to have one mean free path λ, which isn't calculated. Correlations that make electrons heavier are left out."], "values": {"plasma_frequency_eV": 3.54, "rms_fermi_velocity_1e5_m_per_s": 4.02, "resistivity_times_mean_free_path_1e-16_ohm_m2": 17.0}, "structure": {"cell": {"a": 6.98}, "sites": [["Nb", "4a", 0, 0, 0], ["Mo", "4c", 0.25, 0.25, 0.25], ["Zn", "16e", 0.6246, 0.6246, 0.6246]], "relaxed_in": "r²SCAN", "starting_structure": "a calculated one from the Alexandria database"}, "ground_state": {"method": "r²SCAN", "program": "dft", "energy_above_hull_meV_per_atom": 0, "magnetic_order": "none"}, "notes_on_the_results": {"notes": ["On their own k-mesh, these sums have 0.42 states per eV and atom at the Fermi level."]}, "run_times": {"this_property": ["r²SCAN single point with band energies, 5 runs (6 atoms, 8×8×8 k-mesh): from 9 s (bands at 84 k-points) to 27 s (bands at 320 k-points) on 4 vCPUs (AMD EPYC), summing to 80 s.", "BoltzTraP2, band interpolation and Boltzmann transport, 3 runs (6 atoms, 2 bands): from 4 s (84 irreducible k-points) to 5 s (220 irreducible k-points) on 4 vCPUs (AMD EPYC), summing to 14 s.", "Together these used 6.3 vCPU-minutes."]}}